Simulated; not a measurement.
{"film": "amorphous Ga–Zn oxide (Ga:Zn = 5:1)", "defect": "one added H", "method": "Plane-wave PAW DFT in VASP 6.6.1, with the potentials In_d, Ga_d_GW, Zn, O and H, at 450 eV, in a periodic amorphous cell of about 72 metal atoms, made self-consistent at the one k-point (¼, ¼, ¼). Each run begins with a rough one in PBEsol, which in a charged cell gives a BRMIX warning, as it starts from neutral atoms. Every run is a single point at a structure that r²SCAN relaxed in our DFT code, in a cell that a learned potential had quenched. A defect's structure is a minimum from a search about one site. It needn't be the lowest there, nor its charge the stable one. The cell has one defect for about 100 O, and a uniform background cancels any charge. Its O are matched to the perfect film's by the least movement, which also names any vacant site, and a distance from the defect is from the nearest of that site and its H. r²SCAN and LAK are meta-GGAs, and HSE06 is a screened hybrid. A shift is a core electron's binding energy, as XPS sees it, less its element's mean in the perfect cell. An initial-state shift has no hole, and is that of the depth of r²SCAN's 1s level, for the metals too. A shift with the hole comes from the cost in total energy of taking an electron from one atom's O 1s, In 3d, Ga 2p or Zn 2p shell and out of the cell, while the valence electrons relax, without spin, and the atoms and the other core electrons are held. That cost less the 1s level's depth is set against its mean over eight O, or two atoms of that metal, drawn at random from the perfect cell, and the difference is added to the initial-state shift. A defect's cell is aligned with the perfect one on the levels of the half of the atoms that lie furthest from the defect. The atoms described are any hydroxyl's O, the nearest metal to any H on metal and, where electrons are trapped, the nearby metal or pair of metals whose spheres gain most s electrons in r²SCAN. Beside an H, those must also match the metals that hold the electrons in our DFT code. If that leaves no O or no metal, the most changed one is added, which is that within 4 Å whose 1s level the defect moves most, up or down. In, Ga and Zn count as bonded to O within 2.65, 2.35 and 2.5 Å, and to H within 2.45, 2.2 and 2.25, and H to O within 1.3.", "film's_making": "The film is modelled by 8 cubic, periodic and stoichiometric cells of 174 atoms, with no surface and no hydrogen of their own. A learned potential cooled each from a melt, at 10 K/ps from 1,900 to 700 K, at no pressure. r²SCAN relaxed the cells to zero pressure, though a cube keeps a shear stress of about 1 GPa, and aged them: it put a vacancy (neutral, and +2) or a proton at each O, or a hydride beside each metal atom, relaxed, undid that and relaxed again, and kept any form that was over 0.04 eV lower with no O–O or metal–metal bond. A wider search can still find lower ones. A sputtered or ALD film isn't made so, and its structure may differ.", "known_errors": "An initial-state shift can have the wrong sign beside a defect: in our first 450 or so defects, r²SCAN's hole added 0.4 to 1.0 eV at a hydroxyl, and took 0.3 to 1.0 eV from a metal with trapped electrons, 0.2 ± 0.1 from a hydride's metal and 0.1 ± 0.2 from an O beside a vacancy. Beside a charged defect that was alone, with no free carriers, the shifts would be roughly 0.2 eV higher for each positive charge and lower for each negative one, which can be 100% of them, and that isn't added. The few drawn atoms leave the zero of the shifts with a hole unsure by about 0.04 eV, or 8% of a shift of 0.5 eV. In five defects' cells, a cutoff of 600 eV or four k-points moved r²SCAN's shifts by at most 0.01 eV, or 2% of their mean size. Between gases, such shifts were within about 5% of those of PySCF with all electrons, though each metal had only two or three gases. No larger cell was tried, and no second code has repeated a film.", "lab_check": "Against hydroxyls' measured O 1s shifts in eight crystalline hydroxides and oxyhydroxides, r²SCAN's were 14% (0.16 eV) off on average, mostly too small, which passes our bar of 25%. LAK's and HSE06's were 12% off. In amorphous InGaZnO₄, ZnGa₂O₄ and ZnAl₂O₄, seven separations of O 1s from a metal's line, less the same in that metal's own oxide, were 92% (0.23 eV) off in r²SCAN, which misses that bar, though the sources themselves scatter by 0.1 to 0.3 eV. The shifts of metal–metal bonds in GaSe and InSe had the right sign and were 33% too small, but are too few for a test. No shift at a vacancy or a hydride was checked.", "series": "XPS shifts: added H atoms in amorphous Ga–Zn oxide (Ga:Zn = 5:1)", "cell": {"name": "cell 6, site 113", "atoms_with_no_defect": "Ga60 Zn12 O102", "side_Å": 12.78, "film's_density_g/cm³": 5.2}, "charge": "−1", "hydrogen_is": "a hydroxyl", "atoms_within_4_Å_of_the_defect_or_described_below,_by_their_numbers_in_this_cell,_xyz_in_Å": "H 174: 0.00 0.00 0.00; O 168: 0.18 0.70 -0.73; O 143: -0.28 -1.20 0.82; Ga 17: -1.39 1.70 -0.96; Zn 60: 0.34 -0.73 -2.38; Zn 69: 1.63 1.95 -0.11; Ga 24: 0.63 -2.49 -0.22; Ga 0: 0.06 -0.90 2.58; O 100: -2.01 1.81 0.78; O 131: -0.90 -2.10 -1.65; Ga 38: -2.47 0.28 1.62; O 138: 1.81 -1.84 -1.57; O 79: 1.35 1.99 1.86; O 148: -2.52 0.66 -1.92; O 89: -3.13 -0.98 0.46; O 128: -1.27 0.31 3.07; O 156: 3.39 -0.36 0.32; O 132: 2.62 1.10 -1.92; Ga 30: -2.51 -2.22 -0.78; O 113: 1.84 -0.63 2.83; O 119: 0.36 0.69 -3.62; O 86: 1.90 -2.96 1.17; Ga 59: 2.95 -1.58 1.66; O 111: -0.97 3.29 -1.70; Ga 35: 4.39 1.01 1.27; Ga 54: 2.71 1.05 2.96", "about_this_form": ["Its H is bonded as at charge +1, and metals nearby trap the two further electrons. Except in Ga-rich films with no In, such forms nearly always lie over their site's form at +1 in HSE06, even with the Fermi level at the conduction edge.", "The film doesn't go back once this defect is undone, so its changes include a lasting rearrangement."], "atoms": [{"line": "O 1s of atom 168", "is": "a hydroxyl's O", "neighbours_(and_how_many_O_each_metal_has)": "Ga at 1.87 Å (4 O), Zn at 2.01 Å (4 O), Zn at 2.19 Å (5 O); H at 1.027 Å", "from_the_defect_Å": 1.03, "in_the_perfect_film": "Ga at 1.81 Å (4 O), Zn at 1.88 Å (3 O), Zn at 1.96 Å (4 O)", "moved_from_there_Å": 0.23, "initial-state_shift_in_r²SCAN_eV": 0.59, "of_which_the_change_from_the_perfect_film_eV": 1.49, "shift_with_the_hole_eV": {"r²SCAN": 1.02, "LAK": 1.09, "HSE06": 1.02}}, {"line": "Ga 2p of atom 35", "is": "a metal with a share of the trapped electrons", "neighbours": "O at 1.87, 1.89 and 1.95 Å; nearest metal Ga at 2.39 Å", "from_the_defect_Å": 4.68, "in_the_perfect_film": "O at 1.83, 1.86, 1.86 and 1.91 Å; nearest metal Ga at 2.85 Å", "moved_from_there_Å": 0.7, "s_electrons_gained_in_r²SCAN": 0.11, "initial-state_shift_in_r²SCAN_eV": 0.15, "of_which_the_change_from_the_perfect_film_eV": -0.24, "shift_with_the_hole_eV": {"r²SCAN": -0.23, "LAK": -0.28, "HSE06": -0.25}}, {"line": "Ga 2p of atom 54", "is": "a metal with a share of the trapped electrons", "neighbours": "O at 1.85, 1.90, 1.98 and 2.34 Å; nearest metal Ga at 2.39 Å", "from_the_defect_Å": 4.15, "in_the_perfect_film": "O at 1.81, 1.82, 1.84 and 1.85 Å; nearest metal Ga at 3.00 Å", "moved_from_there_Å": 0.17, "s_electrons_gained_in_r²SCAN": 0.07, "initial-state_shift_in_r²SCAN_eV": -0.06, "of_which_the_change_from_the_perfect_film_eV": -0.19, "shift_with_the_hole_eV": {"r²SCAN": -0.43, "LAK": -0.48, "HSE06": -0.47}}], "other_atoms_within_4_Å": {"columns": "the atom (and its neighbours), its distance from the defect in Å, its initial-state shift in r²SCAN, and the change in that from the perfect film, in eV", "rows": ["O 143 (Ga2, was Ga3) 1.48 -0.10 0.00", "Ga 17 (4 O) 2.39 -0.14 0.66", "Zn 60 (5 O, was 4 O) 2.51 0.40 0.33", "Zn 69 (4 O, was 3 O) 2.54 0.39 0.18", "Ga 24 (5 O) 2.58 0.01 -0.09", "Ga 0 (4 O) 2.73 0.18 0.11", "O 100 (Ga3) 2.81 0.31 0.44", "O 131 (Ga2Zn2) 2.82 0.23 -0.01", "Ga 38 (4 O, was 5 O) 2.97 0.56 0.58", "O 138 (Ga3Zn) 3.02 0.17 0.12", "O 79 (Ga2Zn) 3.04 -0.36 -0.55", "O 148 (Ga2Zn) 3.24 -0.26 0.20", "O 89 (Ga3Zn) 3.32 0.43 0.46", "O 128 (Ga3) 3.33 0.82 0.61", "O 156 (Ga3) 3.43 0.09 -0.42", "O 132 (Ga2Zn, was Ga3) 3.43 0.05 -0.17", "Ga 30 (4 O) 3.44 -0.05 0.25", "O 113 (Ga3) 3.44 0.41 -0.34", "O 119 (Ga2Zn) 3.70 0.20 0.05", "O 86 (Ga3) 3.70 -0.09 -0.10", "Ga 59 (4 O) 3.74 0.19 -0.06", "O 111 (Ga3) 3.82 -0.12 0.28"]}, "initial-state_shifts_in_r²SCAN_of_the_cell's_101_O_other_than_a_hydroxyl's": {"mean_change_from_the_perfect_film_of_the_14_within_4_Å_eV": 0.04, "greatest_eV": {"here": 1.13, "at_the_same_sites_in_the_perfect_film": 1.24}, "number_over_+0.8_eV": {"here": 3, "at_the_same_sites_in_the_perfect_film": 4}}, "rough_addition_to_the_shifts_beside_the_defect_if_it_were_alone,_with_no_background_or_free_carriers,_as_a_point_charge_in_the_film's_calculated_static_permittivity_eV": -0.25, "mean_seconds_for_one_hole_on_16_vCPUs,_with_the_last_two_starting_from_r²SCAN's_orbitals": {"the start in PBEsol": 279, "r²SCAN": 331, "LAK": 383, "HSE06": 3300}, "run_times": ["r²SCAN ground state, with core levels and field gradients, in VASP, 2 runs (174 to 175 atoms): 408 to 497 s each on 16 vCPUs (AMD EPYC, Intel Xeon).", "single points with a core hole in r²SCAN, then LAK, then HSE06, in VASP, 3 runs (175 atoms): 2,868 to 5,523 s each on 16 vCPUs (AMD EPYC).", "LAK ground state, with core levels and field gradients, in VASP (175 atoms): 587 s on 16 vCPUs (AMD EPYC).", "HSE06 ground state, with core levels and field gradients, in VASP (175 atoms): 3,124 s on 16 vCPUs (AMD EPYC)."]}